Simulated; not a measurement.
{"material": "amorphous SiO₂/largely crystalline HfO₂ with an oxide layer of 75% Gd and 25% Lu", "family": "dipole layers between amorphous silica and largely crystalline hafnia", "design": {"dopant": "Gd", "codopant": "Lu", "share": 25}, "added_cations_1e14_per_cm2": {"Gd": 5.44, "Lu": 1.81}, "method": "Learned potentials made this structure. NEP89 quenched the two films, and PET-MAD relaxed them, and then, with every mass set to 25 u, melted the middle of the stack at 5000 K, held it at 3200 K for 4.5 ps, cooled it to 1400 K in 9 ps and then to 100 K, and relaxed it. r²SCAN in VASP at 420 eV (PAW, Γ point, dipole correction) then relaxed it for up to 12 steps, towards 0.12 eV/Å. Atoms tagged 0 stayed where the potentials put them, and those tagged 2 moved as one body. A threshold shift is the vacuum step of a blank, which is the same stack with a layer of HfO₂, less this stack's. The learned potential is poor for open 4f shells, so it melted Y in place of Gd, and only the DFT relaxation tells the two apart. There Gd is trivalent, with its 4f electrons held in the core, so their levels are left out of the gap. Our DFT code has no PAW file of Eu, Gd or Yb with 4f in the core, so VASP calculated these cells. The undoped ones are our DFT code's.", "check_against_measurements": "This method missed its check: for six elements, differences between mean shifts were 0.32 V off, where 0.25 was allowed and predicting no change gives 0.44. That supports a large change's direction, and not its size. The other quantities are unchecked. Measured with Gd alone, in other stacks: about −0.35 V from a cap of unknown dose, though +0.11 V without the gate's silicon overlayer (Caraveo-Frescas et al., Applied Physics Letters, 2012). No measured shift was compared for Lu.", "limits": "There is no silicon channel, gate metal or fixed charge, and the layer was put at the interface by hand. The potentials have no explicit long-range electrostatics. PET-MAD's energies favour large dipoles more than r²SCAN's do, so it probably exaggerates differences between layers. The slab's free faces can set its gap. The melt's height is fixed by an assumed volume for each oxide, which the added thickness mostly repeats.", "note": "This is one small glass. Its step scatters from glass to glass by 0.6 to 1.2 V, depending on the layer, so only the mean of many is a prediction. A state's shares are of its weight inside VASP's PAW spheres, and another division would give other shares.", "zero_of_the_shifts": "The blank only adds HfO₂ to HfO₂, which should shift nothing, yet its vacuum step lies 0.26 ± 0.05 V from that of the stack with no layer, for an unknown cause. So the zero of these shifts is unsure by about that much, and those from the blank were mostly more negative than the measured ones.", "threshold_shift_of_all_cells_V": {"mean": -0.464, "standard_error": 0.085, "cells": 128, "mean_from_the_stack_with_no_layer": -0.2}, "r2SCAN": {"vacuum_step_hafnia_less_silica_eV": -1.067, "slab_gap_eV": 4.184, "highest_filled_state_shares": {"O": 0.94, "Si": 0.0, "Hf": 0.05, "Gd": 0.0, "Lu": 0.0}, "lowest_empty_state_shares": {"O": 0.21, "Si": 0.0, "Hf": 0.51, "Gd": 0.28, "Lu": 0.01}, "threshold_shift_V": -0.224, "largest_force_left_eV_per_angstrom": 0.149, "dopants": {"Gd": {"effective_coordination_number": 4.96, "oxygen_bond_angstrom": 2.269, "share_of_its_oxygens_on_Si": 0.33, "share_of_its_oxygens_on_Hf": 0.71}, "Lu": {"effective_coordination_number": 6.3, "oxygen_bond_angstrom": 2.235, "share_of_its_oxygens_on_Si": 0.0, "share_of_its_oxygens_on_Hf": 0.85}}, "Si_O_Si_bridges": 42, "oxygens_on_one_Si": 12, "O_O_bonds": 0}, "structure_from_the_learned_potentials": {"cell_angstrom": [10.5, 10.5, 29.0], "elements": "O Si O Si O O O Si Si Si Si O O O O O O O Si O O O O O O O O Si Si O O O Si Si Si Si O O O O O Si O Si Si O O Si O O O Si Si Si O O Si O O O O O O O O O O Si Si O O Si O O O Hf Hf O O O O Hf Hf O O Hf O O O Hf Hf O Hf O O O O O O Hf Hf Hf O Hf Hf O O O O O O O O O Hf Hf Hf O O O O Hf Hf O O O Hf O O Hf O Hf Hf O Hf O O O O Hf O O O O O O O Gd Gd Gd O O Gd O O Gd Lu O O O Lu O Gd O", "tags": "00011100100010000111001100100010110000110000111000011111110011111011111012211122112222122111112111222211121111111112222122222211112121212212222211111111111111111111", "positions_angstrom": [[5.39, 8.342, 5.675], [2.246, 3.444, 5.759], [2.34, 6.485, 7.743], [3.626, 8.965, 10.717], [9.153, 5.176, 10.539], [4.069, 7.997, 14.955], [1.194, 2.421, 5.041], [0.856, 8.887, 6.257], [7.913, 4.331, 9.894], [4.861, 2.137, 6.373], [2.404, 6.354, 6.114], [0.125, 1.775, 7.366], [9.629, 9.411, 10.222], [1.341, 10.381, 5.82], [5.27, 7.155, 7.99], [6.27, 3.005, 6.385], [5.158, 4.375, 8.234], [3.423, 3.761, 10.007], [2.142, 0.939, 10.736], [4.022, 10.498, 14.439], [3.773, 2.955, 5.466], [7.704, 4.504, 8.269], [9.399, 0.146, 12.594], [3.245, 4.369, 12.725], [3.962, 6.274, 5.745], [1.108, 8.76, 7.855], [2.528, 8.062, 9.93], [6.443, 4.4, 7.238], [5.823, 9.786, 6.289], [7.312, 9.922, 5.7], [7.363, 0.258, 10.185], [1.628, 7.661, 5.519], [3.156, 3.921, 14.277], [7.124, 5.132, 12.442], [0.986, 2.712, 8.346], [5.941, 8.342, 8.846], [6.418, 5.698, 6.246], [5.719, 9.681, 7.917], [3.467, 0.062, 10.384], [0.005, 8.277, 12.521], [4.353, 1.982, 7.924], [0.433, 1.247, 5.863], [5.031, 0.62, 5.815], [8.786, 10.09, 6.252], [10.278, 9.648, 11.713], [5.104, 8.504, 10.225], [3.497, 8.778, 12.335], [1.553, 7.498, 8.756], [9.752, 8.802, 5.989], [9.444, 0.815, 5.401], [1.853, 4.984, 5.424], [2.583, 3.741, 11.399], [0.183, 5.115, 10.05], [4.284, 9.049, 13.734], [1.195, 10.371, 11.426], [2.376, 2.174, 11.763], [6.958, 1.731, 10.75], [5.597, 2.341, 10.11], [0.121, 3.906, 8.994], [8.699, 10.322, 7.868], [7.521, 8.316, 9.162], [8.117, 2.755, 10.235], [6.722, 4.918, 10.862], [0.436, 6.586, 9.456], [1.569, 1.676, 9.424], [2.088, 3.343, 7.358], [1.247, 4.665, 11.187], [8.334, 9.74, 9.34], [4.604, 3.105, 9.092], [8.058, 3.94, 13.05], [6.734, 1.627, 12.363], [5.295, 6.881, 6.389], [7.327, 5.715, 17.937], [7.741, 0.62, 23.955], [7.412, 9.37, 22.141], [7.372, 5.9, 19.846], [3.526, 1.468, 15.702], [6.785, 1.049, 14.948], [10.181, 0.625, 23.904], [4.884, 9.377, 21.945], [4.808, 9.165, 18.873], [2.652, 3.49, 18.92], [1.05, 4.12, 22.43], [2.49, 4.119, 23.957], [4.931, 7.625, 23.903], [8.886, 5.871, 23.53], [6.364, 7.706, 16.466], [7.74, 4.12, 23.959], [2.163, 2.37, 22.142], [9.106, 2.44, 19.716], [8.639, 4.673, 16.831], [1.741, 0.535, 15.99], [6.604, 2.915, 14.081], [6.002, 0.591, 20.338], [2.491, 0.62, 23.956], [8.306, 6.057, 15.509], [8.54, 7.98, 19.405], [1.224, 0.181, 20.181], [7.413, 2.372, 22.143], [3.635, 5.87, 23.531], [3.636, 9.369, 23.53], [6.3, 4.122, 22.431], [4.492, 3.968, 18.665], [0.307, 5.788, 19.592], [10.247, 9.398, 19.615], [2.163, 9.37, 22.142], [9.845, 2.656, 17.873], [6.287, 7.541, 20.357], [9.046, 4.624, 19.82], [7.354, 2.413, 18.745], [9.592, 1.004, 15.702], [6.39, 4.226, 20.397], [0.032, 4.296, 15.796], [4.52, 3.038, 14.692], [5.492, 2.566, 19.643], [1.049, 0.621, 22.431], [8.886, 2.371, 23.532], [10.181, 4.126, 23.9], [10.135, 2.378, 21.946], [0.821, 7.645, 20.226], [7.741, 7.62, 23.956], [1.05, 7.621, 22.428], [8.886, 9.37, 23.531], [2.49, 7.619, 23.954], [10.134, 9.38, 21.944], [10.134, 5.879, 21.945], [6.824, 9.377, 19.58], [2.036, 2.755, 14.591], [8.736, 8.693, 14.922], [0.563, 2.287, 16.099], [2.163, 5.869, 22.142], [1.311, 5.74, 16.378], [6.3, 7.621, 22.43], [3.554, 1.805, 19.66], [6.3, 0.62, 22.43], [7.625, 6.622, 12.814], [7.413, 5.87, 22.144], [10.182, 7.626, 23.901], [1.14, 4.036, 20.278], [3.636, 2.37, 23.532], [4.885, 2.376, 21.948], [4.93, 4.125, 23.903], [4.931, 0.622, 23.902], [4.884, 5.879, 21.946], [10.035, 6.09, 17.718], [8.842, 0.404, 19.803], [10.231, 9.189, 17.619], [9.574, 6.875, 13.809], [0.239, 9.532, 15.53], [7.589, 10.181, 13.527], [7.211, 9.824, 17.67], [2.244, 2.725, 17.191], [6.083, 6.85, 14.585], [2.874, 5.167, 15.249], [7.506, 3.326, 15.884], [3.498, 10.233, 20.182], [8.395, 7.815, 17.058], [5.879, 8.822, 13.429], [4.84, 1.041, 17.063], [0.686, 7.302, 15.389], [7.742, 1.293, 16.821], [5.842, 4.881, 13.465], [5.072, 9.315, 16.751], [1.934, 5.454, 18.296]]}, "structure_after_r2SCAN": {"cell_angstrom": [10.5, 10.5, 29.0], "elements": "O Si O Si O O O Si Si Si Si O O O O O O O Si O O O O O O O O Si Si O O O Si Si Si Si O O O O O Si O Si Si O O Si O O O Si Si Si O O Si O O O O O O O O O O Si Si O O Si O O O Hf Hf O O O O Hf Hf O O Hf O O O Hf Hf O Hf O O O O O O Hf Hf Hf O Hf Hf O O O O O O O O O Hf Hf Hf O O O O Hf Hf O O O Hf O O Hf O Hf Hf O Hf O O O O Hf O O O O O O O Gd Gd Gd O O Gd O O Gd Lu O O O Lu O Gd O", "tags": "00011100100010000111001100100010110000110000111000011111110011111011111012211122112222122111112111222211121111111112222122222211112121212212222211111111111111111111", "positions_angstrom": [[5.39, 8.342, 5.675], [2.246, 3.444, 5.759], [2.34, 6.485, 7.743], [3.625, 9.003, 10.672], [9.138, 5.197, 10.531], [3.957, 8.124, 14.883], [1.194, 2.421, 5.041], [0.856, 8.887, 6.257], [7.899, 4.343, 9.888], [4.861, 2.137, 6.373], [2.404, 6.354, 6.114], [0.125, 1.775, 7.366], [9.646, 9.416, 10.189], [1.341, 10.381, 5.82], [5.27, 7.155, 7.99], [6.27, 3.005, 6.385], [5.158, 4.375, 8.234], [3.382, 3.76, 9.941], [2.174, 0.942, 10.699], [3.979, 10.638, 14.475], [3.773, 2.955, 5.466], [7.704, 4.504, 8.269], [9.514, 0.149, 12.576], [3.302, 4.43, 12.601], [3.962, 6.274, 5.745], [1.108, 8.76, 7.855], [2.533, 8.071, 9.916], [6.443, 4.4, 7.238], [5.823, 9.786, 6.289], [7.312, 9.922, 5.7], [7.371, 0.262, 10.191], [1.628, 7.661, 5.519], [3.22, 4.018, 14.158], [7.046, 5.179, 12.379], [0.986, 2.712, 8.346], [5.941, 8.342, 8.846], [6.418, 5.698, 6.246], [5.719, 9.681, 7.917], [3.494, 0.089, 10.284], [0.041, 8.252, 12.452], [4.353, 1.982, 7.924], [0.433, 1.247, 5.863], [5.031, 0.62, 5.815], [8.786, 10.09, 6.252], [10.332, 9.631, 11.661], [5.102, 8.502, 10.223], [3.463, 8.918, 12.293], [1.553, 7.498, 8.756], [9.752, 8.802, 5.989], [9.444, 0.815, 5.401], [1.853, 4.984, 5.424], [2.575, 3.742, 11.347], [0.169, 5.114, 10.045], [4.216, 9.195, 13.699], [1.251, 10.341, 11.364], [2.416, 2.171, 11.733], [6.956, 1.744, 10.731], [5.582, 2.347, 10.114], [0.121, 3.906, 8.994], [8.699, 10.322, 7.868], [7.521, 8.321, 9.163], [8.111, 2.768, 10.221], [6.675, 4.937, 10.796], [0.441, 6.584, 9.463], [1.561, 1.681, 9.416], [2.088, 3.343, 7.358], [1.214, 4.641, 11.19], [8.335, 9.744, 9.336], [4.599, 3.105, 9.082], [8.04, 4.03, 12.975], [6.756, 1.663, 12.346], [5.295, 6.881, 6.389], [7.174, 5.779, 17.628], [7.561, 0.706, 23.592], [7.233, 9.456, 21.779], [7.125, 5.905, 19.524], [3.458, 1.679, 15.712], [6.716, 1.049, 14.959], [10.002, 0.711, 23.541], [4.704, 9.462, 21.582], [4.79, 9.345, 18.498], [2.54, 3.664, 18.721], [0.871, 4.206, 22.068], [2.31, 4.204, 23.594], [4.752, 7.71, 23.541], [8.707, 5.956, 23.168], [6.382, 7.883, 16.304], [7.561, 4.206, 23.596], [1.984, 2.456, 21.78], [9.085, 2.566, 19.463], [8.597, 4.755, 16.706], [1.702, 0.704, 15.917], [6.599, 2.948, 14.024], [5.883, 0.708, 19.987], [2.311, 0.705, 23.594], [8.234, 6.113, 15.35], [8.454, 8.162, 19.084], [1.065, 0.33, 19.876], [7.233, 2.457, 21.78], [3.456, 5.955, 23.169], [3.456, 9.454, 23.167], [6.121, 4.207, 22.069], [4.347, 4.15, 18.335], [0.158, 5.925, 19.321], [10.131, 9.517, 19.288], [1.983, 9.456, 21.779], [9.808, 2.722, 17.565], [6.175, 7.634, 20.007], [8.886, 4.746, 19.4], [7.371, 2.551, 18.433], [9.604, 1.1, 15.325], [6.228, 4.234, 20.026], [0.003, 4.43, 15.54], [4.538, 3.102, 14.628], [5.366, 2.582, 18.99], [0.87, 0.706, 22.068], [8.707, 2.456, 23.169], [10.002, 4.211, 23.538], [9.956, 2.463, 21.584], [0.687, 7.774, 19.916], [7.562, 7.706, 23.593], [0.871, 7.706, 22.066], [8.706, 9.456, 23.168], [2.311, 7.704, 23.592], [9.955, 9.465, 21.582], [9.955, 5.965, 21.582], [6.741, 9.481, 19.283], [2.078, 2.863, 14.439], [8.773, 8.703, 14.758], [0.503, 2.407, 15.833], [1.983, 5.954, 21.779], [1.31, 5.805, 16.182], [6.121, 7.706, 22.068], [3.403, 1.959, 19.349], [6.12, 0.705, 22.067], [7.478, 6.698, 12.714], [7.234, 5.955, 21.782], [10.002, 7.711, 23.538], [0.875, 4.09, 19.951], [3.456, 2.455, 23.17], [4.706, 2.462, 21.585], [4.751, 4.21, 23.54], [4.752, 0.707, 23.54], [4.705, 5.964, 21.584], [9.963, 6.226, 17.449], [8.778, 0.559, 19.474], [10.206, 9.312, 17.302], [9.538, 6.745, 13.648], [0.31, 9.586, 15.165], [7.635, 10.217, 13.495], [7.243, 10.008, 17.425], [2.149, 2.963, 16.969], [5.922, 6.873, 14.532], [2.94, 5.277, 15.111], [7.575, 3.358, 15.71], [3.394, 10.347, 19.829], [8.414, 7.914, 16.81], [5.816, 8.956, 13.45], [4.832, 1.498, 17.134], [0.695, 7.323, 15.177], [7.955, 1.38, 16.667], [5.792, 4.851, 13.398], [5.234, 9.645, 16.407], [1.831, 5.612, 18.13]]}, "run_times": ["melt and quench of 2 cells with the learned potential PET-MAD, 64 runs (164 atoms): 1,991 to 5,593 s each on 4 vCPUs (AMD EPYC, Intel Xeon).", "r²SCAN relaxation in VASP, 128 runs (164 atoms): 2,190 to 6,919 s each on 16 vCPUs (AMD EPYC, Intel Xeon).", "a step, with no result as it stopped with an error, 8 runs: 3,705 to 4,633 s each on 16 vCPUs (AMD EPYC, Intel Xeon)."]}